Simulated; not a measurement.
{"formula": "MgZn3S4", "space_group": "I-42m", "property": "Seebeck coefficient against doping and temperature", "of": {"carriers": "electrons"}, "method": {"name": "Boltzmann equation at a constant relaxation time, on HSE06's bands with spin–orbit coupling, as our own script fitted them to its levels and r²SCAN's", "program": "The DFT code and BoltzTraP2 26.3.1", "known_error": "In our only tests with gaps over 1 eV in r²SCAN, on three oxides and TiCoSb, whose gaps reach 2.2 eV, it fell short of all 14 measured coefficients, typically by a third."}, "notes": ["BoltzTraP2 interpolated the bands from 208 k-points that symmetry leaves distinct, and misses further points near the edges by about 1 meV.", "Each mass is that of one parabolic band with as many electrons and the same conductivity or Seebeck coefficient.", "The values without an axis are for grains of all orientations side by side.", "While one sign of carrier conducts, the coefficient depends on how the relaxation time changes with energy, and not on its length. The second set of values has scattering in proportion to the density of states, which in doped crystals missed measurements by more, nearly always falling short, and sometimes had the wrong sign.", "The highest power factor is sought among the dopings of 10¹⁷ to 10²¹ per cm³ that give the coefficient the carriers' own sign, and leave the Fermi level within 0.5 eV of the gap.", "Doping only moves the Fermi level in the static crystal's bands, which is crude at 10²¹ per cm³. Phonon drag and polarons are left out, and whether the crystal can be so doped or so heated isn't calculated.", "The remaining notes are on the crystal's structure and ground state.", "The gap in r²SCAN is typically 20 to 30% too narrow, by our tests."], "caution": "Some of these results are doubtful; see the notes after them.", "structure": {"cell": {"a": 5.459, "c": 10.907}, "sites": [["Mg", "2a", 0, 0, 0], ["Zn", "2b", 0, 0, 0.5], ["Zn", "4d", 0, 0.5, 0.25], ["S", "8i", 0.2423, 0.2423, 0.3718]], "relaxed_in": "r²SCAN", "starting_structure": "a calculated one from the Alexandria database"}, "values": {"net_doping_per_cm3": [1e+18, 1e+19, 1e+20, 1e+21], "seebeck_coefficient_microvolt_per_K": {"300 K": [-300, -125, -33, null], "600 K": [-390, -201, -65, null], "900 K": [-444, -251, -95, null]}, "seebeck_coefficient_with_scattering_by_density_of_states_microvolt_per_K": {"300 K": [-251, -89, -15, null], "600 K": [-338, -154, -32, null], "900 K": [-390, -199, -51, null]}, "seebeck_coefficient_by_axis_microvolt_per_K": {"a": {"300 K": [-300, -125, -33, null], "600 K": [-390, -201, -65, null], "900 K": [-444, -251, -95, null]}, "c": {"300 K": [-300, -125, -33, null], "600 K": [-390, -201, -65, null], "900 K": [-444, -251, -95, null]}}, "conductivity_over_relaxation_time_1e18_per_ohm_m_s": {"300 K": [0.12, 1.2, 10, null], "600 K": [0.12, 1.2, 10, null], "900 K": [0.11, 1.1, 9.9, null]}, "conductivity_over_relaxation_time_by_axis_1e18_per_ohm_m_s": {"a": {"300 K": [0.13, 1.2, 10, null], "600 K": [0.12, 1.2, 10, null], "900 K": [0.11, 1.1, 9.9, null]}, "c": {"300 K": [0.12, 1.2, 10, null], "600 K": [0.12, 1.2, 10, null], "900 K": [0.11, 1.1, 9.8, null]}}, "fermi_level_above_the_conduction_band_bottom_eV": {"300 K": [-0.02, 0.07, 0.32, null], "600 K": [-0.1, 0.04, 0.31, null], "900 K": [-0.21, -0.01, 0.3, null]}, "conductivity_mass_in_electron_masses": {"300 K": [0.23, 0.23, 0.27, null], "600 K": [0.24, 0.24, 0.28, null], "900 K": [0.25, 0.25, 0.29, null]}, "seebeck_mass_in_electron_masses": {"300 K": [0.22, 0.22, 0.23, null], "600 K": [0.22, 0.22, 0.24, null], "900 K": [0.23, 0.23, 0.24, null]}, "highest_power_factor_over_relaxation_time_1e10_W_per_m_K2_s": {"300 K": 1.9, "600 K": 5.2, "900 K": 9.4}, "doping_at_that_power_factor_per_cm3": {"300 K": 9e+18, "600 K": 3e+19, "900 K": 5e+19}, "seebeck_coefficient_at_that_power_factor_microvolt_per_K": {"300 K": -130, "600 K": -136, "900 K": -136}, "gap_of_these_bands_eV": 3.59}, "ground_state": {"method": "r²SCAN", "program": "dft", "energy_above_hull_meV_per_atom": 17, "magnetic_order": "none"}, "notes_on_the_results": {"notes": ["The bands are r²SCAN's, corrected by a fit to HSE06's own levels at 55 k-points. Near the edges the fit misses a point that is left out of it by about 2 meV, on average.", "The bands have a gap of 3.59 eV, against a gap of 2.98 eV in r²SCAN with spin–orbit coupling.", "Within 0.3 eV of their bottom, the conduction bands have minima at Γ (one valley).", "A null Seebeck coefficient at one doping is where the Fermi level would lie over 0.5 eV beyond the gap, which wasn't calculated."]}, "run_times": {"this_property": ["r²SCAN+SOC single point with band energies, 3 runs (8 atoms, 75 k-points): from 6 s (bands at 30 k-points) to 23 s (bands at 120 k-points) on 16 vCPUs (AMD EPYC), summing to 48 s.", "r²SCAN+SOC single point with band energies (8 atoms, 75 k-points, bands at 8 k-points): 15 s on 4 vCPUs (AMD EPYC).", "Gaussian-process model of a hybrid's correction to the bands, 3 runs: 1 to 2 s each on 4 vCPUs (AMD EPYC), summing to 5 s.", "HSE06+SOC single point with band energies, 2 runs (8 atoms, 32 k-points, light settings): 63 s (bands at 20 k-points) and 1.8 min (bands at 27 k-points) on 16 vCPUs (AMD EPYC).", "BoltzTraP2, band interpolation and Boltzmann transport (8 atoms, 16 bands, 208 irreducible k-points): 7 s on 4 vCPUs (AMD EPYC).", "BoltzTraP2, band interpolation and search for valleys (8 atoms, 16 bands, 208 irreducible k-points): 3 s on 4 vCPUs (AMD EPYC).", "Together these used 60 vCPU-minutes."]}}